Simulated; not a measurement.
{"formula": "Rb3Co2PaO6", "space_group": "C2/m", "property": "magnetic ground state among collinear orders", "method": {"name": "r²SCAN+U (U = 2.3 eV on Co)", "program": "dft", "known_error": "On oxides and halides with a U in our tests, it told rightly whether a magnet has a net moment or is an antiferromagnet in 158 of 184, missed measured ordered moments by 0.3 μB on average, and gave an order to 10 of 11 that really have none."}, "notes": ["The moments are spins alone, and a site's is that within a sphere whose radius is about 0.4 of its atom's shortest bond.", "A label such as O1 counts that element's sites, in the structure's order.", "The values with spin–orbit coupling rest on a further run, with no atom moved and the spins started along c. All the others leave it out.", "Few compounds of Pa have been made, so a missing competing phase is likelier than usual.", "In our tests on oxides, the gap in r²SCAN with a U missed measured ones by 0.5 eV on average, and was about as often too wide as too narrow."], "caution": "Some of these results are doubtful; see the notes after them.", "values": {"magnetic_order": "ferromagnetic", "kind_of_order_is_decided_in_this_method": false, "net_moment_μB_per_formula_unit": 6.0, "magnetisation_T": 0.38, "site_moments_μB": {"Co": 2.65, "O1": 0.07, "O2": 0.07}, "with_spin_orbit": {"sizes_of_spin_moments_μB": {"Co": 2.64}, "net_spin_moment_μB_per_formula_unit": 5.99}, "without_it_on_the_same_k_points": {"sizes_of_spin_moments_μB": {"Co": 2.65}, "net_spin_moment_μB_per_formula_unit": 6.0}, "list_of_orders": [{"order": "spins opposed in none of the Co–Co pairs at 3.29 Å, none at 3.31 Å and all at 6.71 Å", "energy_meV_per_magnetic_atom": -0.1}, {"order": "parallel spins", "energy_meV_per_magnetic_atom": 0}, {"order": "spins opposed in none of the Co–Co pairs at 3.29 Å, all at 3.31 Å and all at 6.71 Å", "energy_meV_per_magnetic_atom": 1.5}, {"order": "spins opposed in none of the Co–Co pairs at 3.29 Å, all at 3.31 Å and none at 6.71 Å", "energy_meV_per_magnetic_atom": 1.6}, {"order": "spins opposed in all of the Co–Co pairs at 3.29 Å, none at 3.31 Å and half at 6.71 Å", "energy_meV_per_magnetic_atom": 3.9}]}, "structure": {"cell": {"a": 5.702, "b": 9.924, "c": 6.705, "beta": 106.24}, "sites": [["Rb", "2a", 0, 0, 0], ["Rb", "4g", 0, 0.3266, 0], ["Co", "4h", 0, 0.1668, 0.5], ["Pa", "2d", 0, 0.5, 0.5], ["O", "4i", 0.2278, 0, 0.6762], ["O", "8j", 0.225, 0.3343, 0.6733]], "relaxed_in": "r²SCAN+U (U = 2.3 eV on Co)", "starting_structure": "a calculated one from the Alexandria database"}, "ground_state": {"method": "r²SCAN+U", "program": "dft", "energy_above_hull_meV_per_atom": 101}, "notes_on_the_results": {"notes": ["By their coarse meshes of k-points, the list's energies can be several meV off.", "The magnetic order is undecided, since the lowest states are too close to rank with confidence. One of them has opposed spins and no net moment, and the values are for another.", "No state is clearly lower than this one, of those found from 14 collinear starts. The list's distances and energies, per Co, are from rougher runs with fewer k-points, on the structure relaxed from parallel spins. With the full k-points, and relaxed only where that promised a gain, the best other state lies 0.1 meV per Co lower. That is so slight that parallel spins are shown by convention. In the rougher runs, an opposed order at +1.7 meV per Co has a gap in r²SCAN+U that is 0.15 eV wider than parallel spins'. The list leaves out further states, from +1.7 up.", "The electrons with a U may settle in several states, and this is the lowest that a search found in this cell. A run that starts from free atoms' orbitals, with high parallel spins, ends instead in another insulating state. That lies 14 meV per atom above the lowest state that a search of the orbitals finds, with both on a starting guess that a learned potential had relaxed and DFT hadn't."]}}